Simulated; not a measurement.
{"series": "The Al vacancy on Al3Sc (L12)", "what_changes": "the face", "about": "These values are gathered from the members' own records, and the series may have further members that aren't given here. A pair of members is compared in the methods that have both. The methods disagree on it if two put it in opposite orders, each by more than any stated margin, and it's otherwise too close to tell if one is within that margin. Signs are counted likewise. A percentage is null where the mean size is within the margin. Agreement between methods doesn't show that they're right.", "quantities": [{"quantity": "its migration barrier in the easiest direction, in eV", "methods_and_checks": ["Plane-wave DFT, on the structures of each member's meta-GGA, which began from a learned potential's search. PBEsol and RPBE are single points. A migration barrier is the highest saddle of the lowest route found on which the defect advances without end, over the lowest form that has the same atoms, which needn't lie on that route. The faces are bare and relaxed, and are ideal cuts unless a note says otherwise. A plane's energy here is the mean of an ideal cut's two sides, so a single face of another plane can be lower. This method missed its lab check. The main method differed from 11 measured barriers of a metal's own adatom, on faces of Al, Cu, Ir, Rh and W, by 22% on average (9 too high), and gave no value for 1 more. Our limit for passing is 20%. Vacancies, formation energies and compounds' faces are unchecked."], "members": [{"member": "(100)", "note": "Its cell has 80 sites. The search found other magnetic states, lower by up to 0.20 eV in r²SCAN. Their energies are used, but their structures weren't relaxed again. r²SCAN tends to overstate metals' magnetism.", "r²SCAN": 2.69, "PBEsol": 2.59, "RPBE": 2.44}, {"member": "(110)", "note": "Its cell has 84 sites.", "r²SCAN": 0.81, "PBEsol": 0.87, "RPBE": 0.73}, {"member": "(111)", "note": "Its cell has 60 sites.", "r²SCAN": 1.3, "PBEsol": 1.21, "RPBE": 1.14}, {"member": "(210)", "note": "Its cell has 88 sites. In r²SCAN the Al vacancy on (210) rests at 0 K as 2 × Al vacancy and Al adatom, which is 0.00 eV lower, and its barrier counts from there. On the potential it also had a lower form that was too wide, deep or tangled to be followed. The search found other magnetic states, lower by up to 0.10 eV in r²SCAN. Their energies are used, but their structures weren't relaxed again. r²SCAN tends to overstate metals' magnetism. In r²SCAN the Al adatom on (210) forms for under 0.15 eV, so in equilibrium this face wouldn't stay as it was cut. In r²SCAN the Al vacancy on (210) forms for under 0.15 eV, so in equilibrium this face wouldn't stay as it was cut. In r²SCAN the Sc adatom on (210) forms for under 0.15 eV, so in equilibrium this face wouldn't stay as it was cut.", "r²SCAN": 0.57, "PBEsol": 0.65, "RPBE": 0.5}, {"member": "(210), reconstructed in a doubled cell", "note": "Its cell has 132 sites. Its face's top atoms have shifted, to a form that DFT puts under the ideal cut. The potential's search left paths untried or unsettled that might be lower across [001]. Its lowest form, or one on its route, disturbs atoms half a cell apart, and so feels its own image. A larger cell could change its energies by more than in our tests. No wider cell was run, for its cost. In r²SCAN the Al adatom on (210) forms for under 0.15 eV, so in equilibrium this face wouldn't stay in this form.", "r²SCAN": 0.28, "PBEsol": 0.4, "RPBE": 0.27}, {"member": "(211)", "note": "Its cell has 96 sites.", "r²SCAN": 1.19, "PBEsol": 1.15, "RPBE": 1.07}], "agreement": {"margin": 0.05, "all methods": {"on_each_member's_sign": {"agree": 6, "disagree": 0}, "on_each_pair's_order": {"agree": 15, "disagree": 0}}, "PBEsol against r²SCAN": {"on_each_member's_sign": {"agree": 6, "disagree": 0}, "on_each_pair's_order": {"agree": 15, "disagree": 0}, "mean_difference": 0.005, "mean_absolute_difference_as_percent_of_the_mean_size": 7.2, "mean_absolute_difference_in_changes_between_members_as_percent_of_their_mean_size": 11.7}, "RPBE against r²SCAN": {"on_each_member's_sign": {"agree": 6, "disagree": 0}, "on_each_pair's_order": {"agree": 15, "disagree": 0}, "mean_difference": -0.115, "mean_absolute_difference_as_percent_of_the_mean_size": 10.1, "mean_absolute_difference_in_changes_between_members_as_percent_of_their_mean_size": 10.3}}}, {"quantity": "its activation energy in the easiest direction, with its effective formation from the bulk at the exact composition, in eV", "methods_and_checks": ["Plane-wave DFT, on the structures of each member's meta-GGA, which began from a learned potential's search. PBEsol and RPBE are single points. A migration barrier is the highest saddle of the lowest route found on which the defect advances without end, over the lowest form that has the same atoms, which needn't lie on that route. The faces are bare and relaxed, and are ideal cuts unless a note says otherwise. A plane's energy here is the mean of an ideal cut's two sides, so a single face of another plane can be lower. This method missed its lab check. The main method differed from 11 measured barriers of a metal's own adatom, on faces of Al, Cu, Ir, Rh and W, by 22% on average (9 too high), and gave no value for 1 more. Our limit for passing is 20%. Vacancies, formation energies and compounds' faces are unchecked."], "members": [{"member": "(100)", "note": "Its cell has 80 sites. The search found other magnetic states, lower by up to 0.20 eV in r²SCAN. Their energies are used, but their structures weren't relaxed again. r²SCAN tends to overstate metals' magnetism.", "r²SCAN": 3.8, "PBEsol": 3.68, "RPBE": 3.45}, {"member": "(110)", "note": "Its cell has 84 sites.", "r²SCAN": 1.22, "PBEsol": 1.29, "RPBE": 1.04}, {"member": "(111)", "note": "Its cell has 60 sites.", "r²SCAN": 2.33, "PBEsol": 2.28, "RPBE": 2.11}, {"member": "(210), reconstructed in a doubled cell", "note": "Its cell has 132 sites. Its face's top atoms have shifted, to a form that DFT puts under the ideal cut. The potential's search left paths untried or unsettled that might be lower across [001]. Its lowest form, or one on its route, disturbs atoms half a cell apart, and so feels its own image. A larger cell could change its energies by more than in our tests. No wider cell was run, for its cost. In r²SCAN the Al adatom on (210) forms for under 0.15 eV, so in equilibrium this face wouldn't stay in this form.", "r²SCAN": 0.71, "PBEsol": 0.76, "RPBE": 0.63}, {"member": "(211)", "note": "Its cell has 96 sites.", "r²SCAN": 1.91, "PBEsol": 1.83, "RPBE": 1.74}], "agreement": {"margin": 0.05, "all methods": {"on_each_member's_sign": {"agree": 5, "disagree": 0}, "on_each_pair's_order": {"agree": 10, "disagree": 0}}, "PBEsol against r²SCAN": {"on_each_member's_sign": {"agree": 5, "disagree": 0}, "on_each_pair's_order": {"agree": 10, "disagree": 0}, "mean_difference": -0.026, "mean_absolute_difference_as_percent_of_the_mean_size": 3.7, "mean_absolute_difference_in_changes_between_members_as_percent_of_their_mean_size": 7.0}, "RPBE against r²SCAN": {"on_each_member's_sign": {"agree": 5, "disagree": 0}, "on_each_pair's_order": {"agree": 10, "disagree": 0}, "mean_difference": -0.2, "mean_absolute_difference_as_percent_of_the_mean_size": 10.0, "mean_absolute_difference_in_changes_between_members_as_percent_of_their_mean_size": 8.1}}}]}